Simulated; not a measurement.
{"formula": "AgInSiSe4", "space_group": "I-4", "property": "dielectric response", "method": {"name": "r²SCAN perturbation theory for the field, and r²SCAN+rVV10 finite displacements for the vibrations, at 0 K", "program": "dft", "known_error": "In our tests against measurements, in r²SCAN, electronic permittivities over 5, in transition metals' compounds, were typically 16% too high (12 crystals), and static ones under 20 in those compounds were 13% off (10, mostly measured at room temperature)."}, "notes": ["The indices and the reflectance, at normal incidence, hold well below the gap and above the vibrations, and the polarisability is by Clausius and Mossotti's relation. A single permittivity is a mean over directions, and the single index and the reflectance follow from the mean electronic permittivity. The principal indices are listed lowest first, and the birefringence is their spread.", "Tensors have x along a and y in the plane of a and b, and a Born tensor is that of the atom at its site's listed position, with a row for each direction of the field.", "The listed frequencies are harmonic, at Γ and transverse, with each degenerate set given once. Stability away from Γ wasn't calculated.", "The static permittivity is for a cell that keeps its shape, so it leaves out any part from a piezoelectric strain.", "The remaining notes are on the crystal's structure and ground state.", "r²SCAN+rVV10 puts Cu's and Ag's filled d levels too high, so such a compound's gap is typically 0.6 to 1.1 eV too narrow, and can close."], "values": {"static_permittivity": 9.96, "electronic_permittivity": 7.1, "ionic_permittivity": 2.86, "refractive_index": 2.66, "principal_refractive_indices": [2.651, 2.67, 2.67], "birefringence": 0.019, "reflectance_below_the_gap": 0.206, "electronic_polarisability_Å3_per_formula_unit": 28.4, "static_permittivity_tensor": [[9.58, 0, 0], [0, 9.58, 0], [0, 0, 10.7]], "electronic_permittivity_tensor": [[7.13, 0, 0], [0, 7.13, 0], [0, 0, 7.03]], "born_charges_e": [{"site": "Ag", "mean": 1.06, "tensor": [[1.22, -0.11, 0], [0.11, 1.22, 0], [0, 0, 0.73]]}, {"site": "In", "mean": 2.95, "tensor": [[2.81, -0.37, 0], [0.37, 2.81, 0], [0, 0, 3.21]]}, {"site": "Si", "mean": 2.72, "tensor": [[2.61, 1.09, 0], [-1.09, 2.61, 0], [0, 0, 2.93]]}, {"site": "Se", "mean": -1.68, "tensor": [[-1.96, -0.46, -0.73], [-0.15, -1.36, -0.04], [-0.61, 0.05, -1.72]]}], "infrared_active_frequencies_cm-1": [46, 64, 102, 114, 142, 174, 194, 212, 398, 415], "permittivity_that_each_adds": [0.13, 0.09, 0.63, 0.32, 0.32, 0.03, 0.28, 0.44, 0.43, 0.2], "other_optical_frequencies_cm-1": [134, 174, 219], "highest_polar_longitudinal_frequency_cm-1": 433}, "structure": {"cell": {"a": 5.755, "c": 10.716}, "sites": [["Ag", "2a", 0, 0, 0], ["In", "2c", 0, 0.5, 0.25], ["Si", "2b", 0, 0, 0.5], ["Se", "8g", 0.1952, 0.2497, 0.6287]], "relaxed_in": "r²SCAN+rVV10", "starting_structure": "a calculated one, made by putting other elements into a structure from the Materials Project or the Crystallography Open Database and relaxing it with the learned potential PET-OMat"}, "ground_state": {"method": "r²SCAN+rVV10", "program": "dft", "energy_above_hull_meV_per_atom": 0, "magnetic_order": "none"}, "notes_on_the_results": {"notes": ["Of the 2.86 that the ions add to the mean permittivity, 0.63 comes from the vibration at 102 cm⁻¹ (kinetic energy 52% Se and 39% In), 0.44 from that at 212 cm⁻¹ (62% Se and 37% In) and 0.43 from that at 398 cm⁻¹ (83% Si and 17% Se). The lowest vibration that adds 0.1 or more is at 46 cm⁻¹ (45% Ag, 37% Se and 18% In), and adds 0.13. The polar vibrations' mean frequency, weighted by what each adds and taken over inverse squares, is 118 cm⁻¹.", "The lowest optical vibration's kinetic energy is 45% Ag, 37% Se and 18% In, and the highest one's 84% Si and 15% Se."]}, "run_times": {"this_property": ["r²SCAN+rVV10 finite-difference Γ-point phonons with their ground state (7 atoms, 5×5×5 k-mesh): 4.9 min on 4 vCPUs (Intel Xeon Platinum 8259CL).", "r²SCAN DFPT permittivity and Born charges with their ground state (7 atoms, 5×5×5 k-mesh, further k-points of its own for the field's response): 13 s on 16 vCPUs (AMD EPYC).", "Together these used 23 vCPU-minutes."]}}